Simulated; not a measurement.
{"formula": "K2Fe(SO4)2·6H2O", "space_group": "P2_1/c", "property": "Bader charges", "method": {"name": "r²SCAN+U (U = 2.5 eV on Fe), with Bader's analysis of the density", "program": "our DFT code", "known_error": "In our tests on over 100 crystals, our DFT code's and VASP's mean charges of an element differed by 0.01 e in the median, and by about 0.3 e at most, in perchlorates, where our DFT code's match a calculation with all the electrons."}, "notes": ["Sites are numbered by element in the order of the structure's list, and are given only where an element's atoms differ by 0.05 e or more.", "A Bader charge is not an oxidation state: in a salt it's usually smaller, and in an alloy it also counts how the atoms share the space.", "Our own script averages the atoms' charges, and gives any maximum of the density on a bond between two like atoms of a non-metal or metalloid to those atoms.", "The remaining notes are on the crystal's structure and ground state.", "In our tests on oxides, the gap in r²SCAN with a U missed measured ones by 0.5 eV on average, and was about as often too wide as too narrow.", "r²SCAN+U can choose the wrong magnetic order, or give one to a crystal that really has none."], "caution": "The crystal's structure or ground state is in some doubt; see the notes after the results.", "structure": {"cell": {"a": 6.19, "b": 12.146, "c": 8.995, "beta": 103.9}, "sites": [["K", "4e", 0.3427, 0.1579, 0.634], ["Fe", "2a", 0, 0, 0], ["H", "4e", -0.0054, 0.194, 0.8528], ["H", "4e", 0.0779, 0.6035, 0.774], ["H", "4e", 0.099, 0.1245, 0.2579], ["H", "4e", 0.3263, 0.0894, 0.2234], ["H", "4e", 0.3325, 0.6472, 0.5267], ["H", "4e", 0.3375, 0.5629, 0.3939], ["S", "4e", 0.2767, 0.6331, 0.0868], ["O", "4e", 0.0283, 0.119, 0.8246], ["O", "4e", 0.0531, 0.6691, 0.1018], ["O", "4e", 0.1761, 0.1162, 0.1755], ["O", "4e", 0.2582, 0.5736, 0.9413], ["O", "4e", 0.2986, 0.5704, 0.4932], ["O", "4e", 0.38, 0.5587, 0.2157], ["O", "4e", 0.4238, 0.7306, 0.093]], "relaxed_in": "r²SCAN+U (U = 2.5 eV on Fe)", "starting_structure": "a measured one from the Crystallography Open Database"}, "values": {"mean_charges_e": {"K": 0.9, "Fe": 1.54, "H": 0.64, "S": 4.06, "O": -1.37}, "charges_of_unlike_sites_e": {"O1": -1.28, "O2": -1.43, "O3": -1.26, "O4": -1.43, "O5": -1.29, "O6": -1.43, "O7": -1.44}, "mean_basin_volumes_Å3": {"K": 20.9, "Fe": 9.9, "H": 1.7, "S": 3.6, "O": 17.6}}, "ground_state": {"method": "r²SCAN+U", "program": "our DFT code", "energy_above_hull_meV_per_atom": 0, "magnetic_order": "ferromagnetic", "kind_of_order_is_decided_in_this_method": false}, "notes_on_the_results": {"notes": ["The remaining notes are on the crystal's structure and ground state.", "The magnetic order is undecided, since the lowest states are too close to rank with confidence."]}, "run_times": {"this_property": ["Our DFT code, r²SCAN+U single point with Bader charges (62 atoms, 63 k-points, spin-polarised): 1.7 min on 16 vCPUs (AMD EPYC)."]}}